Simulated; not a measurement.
{"material": "amorphous Mg₅₀Si₅₀ oxide", "family": "silicate glasses and oxynitrides", "design": {"base": "Si", "second": "Mg", "second_percent": 50, "third": null, "third_percent": 0, "fourth": null, "fourth_percent": 0, "nitrogen": 0}, "nominal_atomic_percent": {"Mg": 20.0, "O": 60.0, "Si": 20.0}, "method": "One cell of this glass, which learned potentials quenched from the melt and DFT then relaxed. One cell's values scatter about the glass's. Springs kept the hot anions from pairing. So fast a quench leaves more disorder than a real glass has, and the composition may really crystallise or unmix. VASP then calculated the cells in r²SCAN+rVV10 at one k-point, without spin. A cell counts as relaxed if no force is over 0.15 eV/Å. A learned potential proposes how the ions follow a strain or a field, and directions in which it slides are pinned. That can leave one cell's modulus a fifth too high. The moduli are Voigt's averages, an upper bound. Neighbours are counted within 1.32 times the cation's usual distance to its three nearest anions, and their means are over the cations. The mean bond length averages each kind of bond's median. The formation energy is from the elements' crystals and molecules, whose runs had their own cutoff and k-meshes, with no correction. The electrons' responses are plain r²SCAN's. The spectrum is of independent electrons on a finer mesh, with the empty bands raised by HSE06's shift. Tauc's line is fitted where α is 30,000 to 200,000 per cm, and no gap is given where it ends well below the cells' lowest transitions. The index is at 633 nm, from ε∞ in a finite field, with that spectrum's dispersion.", "check_against_measurements": {"summary": "Against measurements on dense films and bulk glasses of oxides and oxynitrides, this method's mean error, and its root-mean-square error in a change, were: density 1% low and 5% (45 cases); Young's modulus 18% low and 21% (29 cases); index 1% high and 3% (34 cases); dielectric constant κ 3% low and 37% (76 cases); Tauc gap 13% low and 23% (31 cases, and 1 with no value). Over amorphous materials of all sorts, they were 1% high and 2% for 50 bond lengths, and 1% high and 13% for 53 coordination numbers. No formation energy or thermal conductivity was compared.", "properties": {"density": {"bar": "met", "least_change_taken_as_resolved": "12%"}, "Young's modulus": {"bar": "missed, with an error in a change of 21% (23% among films), against a bar of 11% and 64% for predicting no change", "least_change_taken_as_resolved": "26%"}, "refractive index": {"bar": "missed, with an error in a change of 4.1% among films, against a bar of 3.5% and 19% for predicting no change", "least_change_taken_as_resolved": "7%"}, "dielectric constant κ": {"bar": "missed, with an error in a change of 37% (45% among films), against a bar of 15% and 90% for predicting no change", "least_change_taken_as_resolved": "45%"}, "Tauc gap": {"bar": "missed, with an error in a change of 23%, against a bar of 9% and 39% for predicting no change", "least_change_taken_as_resolved": "26%"}, "mean bond length": {"bar": "missed, with an error in a change of 2.7% among films, against a bar of 2% and 22% for predicting no change", "least_change_taken_as_resolved": "4%"}, "mean coordination number": {"bar": "missed, with an error in a change of 13% (15% among films), against a bar of 10% and 69% for predicting no change", "least_change_taken_as_resolved": "17%"}}}, "atoms_in_the_cell": {"Mg": 20, "O": 60, "Si": 20}, "density_g_per_cm3": 2.695, "youngs_modulus_gpa": 83.252, "mean_coordination": 4.375, "mean_bond_length_angstrom": 1.841, "formation_energy_ev_per_atom": -2.988, "static_dielectric_constant": 7.001, "refractive_index": 1.572, "tauc_gap_ev": 5.915, "bulk_modulus_gpa": 71.592, "shear_modulus_gpa": 31.868, "electronic_dielectric_constant": 2.437, "hse06_gap_between_levels_at_gamma_ev": 5.597, "failures": [], "structure_from_the_learned_potential": {"cubic_cell_side_angstrom": 10.761, "positions_angstrom": {"Mg": [[8.293, 0.26, 9.344], [8.068, 5.965, 0.227], [2.98, 0.466, 3.803], [8.789, 5.744, 5.193], [3.018, 4.794, 0.137], [0.236, 4.363, 7.356], [2.325, 7.887, 9.668], [3.573, 3.381, 5.722], [5.49, 9.565, 5.469], [5.508, 1.485, 7.074], [5.506, 9.982, 10.406], [6.455, 5.133, 7.959], [9.839, 3.124, 0.137], [5.651, 3.937, 1.677], [9.343, 2.809, 4.827], [4.39, 2.638, 9.527], [10.28, 6.417, 2.168], [0.411, 10.746, 9.923], [4.657, 7.926, 7.655], [6.96, 1.501, 1.393]], "O": [[5.249, 5.4, 4.123], [4.704, 0.711, 9.084], [2.367, 0.85, 1.791], [4.305, 10.002, 1.083], [0.292, 3.657, 4.519], [9.422, 0.852, 5.718], [4.662, 5.215, 6.693], [10.557, 9.443, 4.204], [4.92, 0.243, 4.237], [3.086, 6.86, 8.06], [8.299, 2.156, 9.869], [2.235, 4.433, 7.07], [8.738, 7.881, 8.14], [7.175, 10.456, 0.712], [3.663, 7.187, 3.275], [0.043, 8.744, 6.743], [8.424, 4.237, 3.975], [6.837, 0.109, 6.425], [8.881, 8.944, 2.146], [1.5, 3.293, 2.123], [7.082, 5.652, 6.114], [2.162, 10.742, 8.284], [5.416, 2.597, 5.38], [8.033, 9.475, 4.628], [9.424, 3.085, 6.898], [0.431, 7.238, 8.811], [5.33, 7.628, 5.743], [0.848, 1.925, 6.986], [1.771, 6.207, 10.624], [6.246, 7.086, 8.54], [7.622, 7.964, 10.668], [9.897, 0.583, 8.325], [4.296, 9.842, 6.976], [6.176, 2.968, 8.268], [10.089, 6.091, 6.685], [9.211, 7.11, 3.857], [4.096, 5.044, 1.748], [0.51, 1.75, 0.138], [7.261, 4.988, 1.725], [9.484, 9.899, 10.482], [7.435, 1.287, 4.195], [2.729, 4.738, 4.035], [5.631, 2.28, 2.666], [1.771, 9.55, 0.104], [2.451, 9.457, 2.825], [5.974, 2.814, 0.068], [3.99, 8.981, 9.319], [9.807, 4.615, 1.631], [7.518, 4.712, 9.593], [1.141, 7.126, 2.61], [1.947, 8.152, 4.977], [3.997, 4.608, 9.139], [8.49, 2.549, 1.837], [6.897, 9.667, 8.92], [1.724, 10.632, 5.643], [2.94, 2.821, 0.04], [10.694, 4.599, 9.433], [2.551, 2.264, 4.358], [3.456, 1.741, 6.914], [9.895, 6.695, 0.231]], "Si": [[8.471, 4.078, 2.369], [1.822, 2.17, 0.981], [0.262, 6.072, 10.033], [2.755, 10.058, 1.28], [9.179, 8.701, 3.722], [5.632, 6.058, 5.566], [0.846, 9.228, 5.433], [10.01, 1.604, 7.124], [2.094, 0.918, 6.896], [3.781, 10.311, 8.426], [2.227, 7.917, 3.377], [10.185, 7.449, 7.541], [5.77, 1.655, 4.133], [1.656, 3.468, 3.745], [8.35, 9.317, 0.673], [3.358, 5.307, 7.811], [3.882, 5.597, 3.238], [7.373, 8.138, 8.975], [7.065, 3.156, 9.634], [7.96, 0.208, 5.303]]}}, "structure_relaxed_by_dft": {"cubic_cell_side_angstrom": 10.735, "positions_angstrom": {"Mg": [[8.267, 0.25, 9.292], [8.049, 5.95, 0.231], [2.967, 0.482, 3.796], [8.788, 5.71, 5.179], [3.014, 4.785, 0.13], [0.244, 4.35, 7.328], [2.315, 7.874, 9.643], [3.575, 3.388, 5.72], [5.463, 9.536, 5.449], [5.493, 1.484, 7.06], [5.484, 9.944, 10.386], [6.454, 5.108, 7.93], [9.814, 3.111, 0.121], [5.633, 3.922, 1.666], [9.319, 2.784, 4.803], [4.371, 2.635, 9.485], [10.272, 6.386, 2.171], [0.402, 10.715, 9.898], [4.648, 7.911, 7.639], [6.922, 1.482, 1.392]], "O": [[5.247, 5.383, 4.108], [4.699, 0.71, 9.07], [2.371, 0.853, 1.793], [4.302, 9.957, 1.103], [0.281, 3.666, 4.517], [9.41, 0.845, 5.699], [4.658, 5.2, 6.677], [10.54, 9.425, 4.183], [4.9, 0.25, 4.24], [3.072, 6.858, 8.033], [8.287, 2.142, 9.815], [2.229, 4.429, 7.038], [8.707, 7.851, 8.115], [7.148, 10.428, 0.702], [3.678, 7.193, 3.264], [0.026, 8.738, 6.729], [8.399, 4.211, 3.965], [6.823, 0.117, 6.425], [8.852, 8.936, 2.145], [1.497, 3.293, 2.121], [7.082, 5.633, 6.098], [2.149, 10.723, 8.273], [5.408, 2.602, 5.374], [8.018, 9.436, 4.631], [9.382, 3.083, 6.88], [0.428, 7.232, 8.797], [5.323, 7.608, 5.734], [0.844, 1.944, 6.967], [1.772, 6.198, 10.607], [6.215, 7.046, 8.525], [7.595, 7.936, 10.644], [9.884, 0.573, 8.299], [4.275, 9.82, 6.956], [6.153, 2.971, 8.236], [10.079, 6.075, 6.665], [9.2, 7.081, 3.842], [4.089, 5.039, 1.736], [0.509, 1.741, 0.137], [7.242, 4.97, 1.716], [9.456, 9.868, 10.442], [7.418, 1.274, 4.183], [2.72, 4.752, 4.023], [5.606, 2.276, 2.658], [1.762, 9.526, 0.11], [2.434, 9.445, 2.839], [5.961, 2.801, 0.059], [3.982, 8.956, 9.305], [9.79, 4.593, 1.621], [7.512, 4.701, 9.569], [1.159, 7.093, 2.61], [1.942, 8.122, 4.986], [3.983, 4.602, 9.115], [8.46, 2.526, 1.817], [6.865, 9.632, 8.888], [1.715, 10.62, 5.633], [2.941, 2.815, 0.04], [10.671, 4.59, 9.409], [2.55, 2.277, 4.359], [3.453, 1.759, 6.923], [9.87, 6.689, 0.244]], "Si": [[8.449, 4.054, 2.359], [1.819, 2.168, 0.981], [0.264, 6.063, 10.016], [2.748, 10.031, 1.29], [9.161, 8.674, 3.712], [5.629, 6.037, 5.553], [0.843, 9.214, 5.425], [9.984, 1.606, 7.106], [2.089, 0.933, 6.886], [3.769, 10.289, 8.412], [2.23, 7.901, 3.384], [10.16, 7.434, 7.523], [5.756, 1.657, 4.127], [1.651, 3.479, 3.743], [8.327, 9.291, 0.666], [3.348, 5.304, 7.786], [3.881, 5.598, 3.225], [7.344, 8.103, 8.951], [7.051, 3.144, 9.602], [7.944, 0.198, 5.298]]}}, "run_times": ["melt and quench on the learned potential PET-MAD-S 1.6, 6 runs (100 atoms): 4,687 to 4,947 s each on 4 vCPUs (AMD EPYC).", "r²SCAN+rVV10 relaxation in VASP, 6 runs (100 atoms): 198 to 355 s each on 16 vCPUs (AMD EPYC, Intel Xeon).", "r²SCAN response to a field in VASP, 4 runs (100 atoms): 458 to 1,205 s each on 16 vCPUs (AMD EPYC, Intel Xeon).", "r²SCAN+rVV10 force constants in VASP, 4 runs (100 atoms): 346 to 596 s each on 16 vCPUs (AMD EPYC, Intel Xeon).", "r²SCAN+rVV10 elastic constants in VASP, 6 runs (100 atoms): 401 to 882 s each on 16 vCPUs (AMD EPYC, Intel Xeon).", "HSE06 levels in VASP, 4 runs (100 atoms): 88 to 197 s each on 16 vCPUs (AMD EPYC, Intel Xeon).", "r²SCAN optical spectrum in VASP, 4 runs (100 atoms): 349 to 568 s each on 16 vCPUs (AMD EPYC, Intel Xeon)."]}